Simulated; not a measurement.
{"formula": "Sc2InAl2", "space_group": "Cmmm", "property": "orbital make-up of the electronic states", "method": {"name": "r²SCAN, with Löwdin's projections of the states", "program": "our DFT code", "known_error": "In our tests on 61 crystals, our DFT code and VASP agreed within 0.05 eV on a centre and 1 point on a share nine times in ten, but another choice of orbitals often changes a share by 10 to 60% of itself, and typically moves a centre by 0.1 eV, or by 0.3 for an early metal's d and 0.7 for a metal's p."}, "notes": ["Our DFT code projects the states on free atoms' orbitals, made orthogonal by Löwdin's method, and our own script averages over energy, so counts and shares are approximate.", "A shell's centre is the mean energy of the middle 80% of its filled states, over all its element's atoms, and its marks are the means around their 10% and 90% points. Its count includes its share of the bonds, so a formally empty shell has one too.", "Energies are from the Fermi level, and states are counted down to −17 eV. A shell may have gaps between its marks, so its centre is a mean and needn't be a level. Weight in a distant band can pull a mark far out, and the centre too.", "Densities of states are of both spins, and are converged to about 5%, except beside narrow peaks and in dips. Those at the Fermi level are averaged over about 0.1 eV, so beside a steep edge they take in its tail.", "The rest of the states lies in shells that aren't named, such as most elements' outer s, or in no orbital, as between the atoms. Most metals' empty p shells aren't projected on, so their neighbours' counts and shares take in part of that weight.", "The d shell of Sc is wide enough to take in part of the neighbours' states, so its weight in the filled states and at the Fermi level can be too high.", "These states are calculated without spin–orbit coupling, which would split In 5p."], "values": {"filled_shells": {"Sc 3d": {"electrons_per_atom": 1.9, "centre_eV": -1.45, "lower_mark_eV": -4.8, "upper_mark_eV": -0.2}, "In 5s": {"electrons_per_atom": 1.1, "centre_eV": -5.91, "lower_mark_eV": -8.1, "upper_mark_eV": -2.3}, "In 5p": {"electrons_per_atom": 2.4, "centre_eV": -2.56, "lower_mark_eV": -6.3, "upper_mark_eV": -0.6}, "Al 3p": {"electrons_per_atom": 2.3, "centre_eV": -2.95, "lower_mark_eV": -6.7, "upper_mark_eV": -0.7}}, "states_at_the_fermi_level_per_eV_per_atom": 0.55, "mean_states_per_eV_per_atom_in_ranges_from_the_fermi_level": {"−1.5 to 0 eV": 0.62, "−0.3 to 0 eV": 0.67, "0 to 0.3 eV": 0.34, "0 to 1.5 eV": 0.52}, "shares_at_the_fermi_level_percent": {"Sc 3d": 71, "Al 3p": 14, "In 5p": 8, "In 5s": 1, "the rest": 7}, "states_at_the_fermi_level_per_eV_per_atom_of_its_element": {"Sc 3d": 0.98, "In 5s": 0.016, "In 5p": 0.23, "Al 3p": 0.19}}, "structure": {"cell": {"a": 4.411, "b": 14.083, "c": 3.196}, "sites": [["Sc", "4i", 0, 0.1196, 0], ["In", "2c", 0.5, 0, 0.5], ["Al", "4j", 0, 0.298, 0.5]], "relaxed_in": "r²SCAN", "starting_structure": "a calculated one from the Alexandria database"}, "ground_state": {"method": "r²SCAN", "program": "our DFT code", "energy_above_hull_meV_per_atom": 15, "magnetic_order": "none"}, "notes_on_the_results": {"notes": ["Within 1.5 eV of the Fermi level the density of states, per eV and atom and averaged over about 0.1 eV, is highest (0.90) at +1.05 eV. Within 1.5 eV of the Fermi level it is lowest (0.24) at +0.40 eV."]}, "run_times": {"this_property": ["Our DFT code, r²SCAN single point with density of states (5 atoms, 891 k-points, 5,376-point k-mesh for the density of states): 15 s on 16 vCPUs (AMD EPYC)."]}}